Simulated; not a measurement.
{"material": "amorphous Si₈₆La₁₄ oxynitride with 62% N", "family": "silicate glasses and oxynitrides", "design": {"base": "Si", "second": "La", "second_percent": 14, "third": null, "third_percent": 0, "fourth": null, "fourth_percent": 0, "nitrogen": 62}, "nominal_atomic_percent": {"La": 5.66, "N": 36.93, "O": 22.64, "Si": 34.77}, "method": "One cell of this glass, which learned potentials quenched from the melt and DFT then relaxed. One cell's values scatter about the glass's. Springs kept the hot anions from pairing. So fast a quench leaves more disorder than a real glass has, and the composition may really crystallise or unmix. VASP then calculated the cells in r²SCAN+rVV10 at one k-point, without spin. A cell counts as relaxed if no force is over 0.15 eV/Å. A learned potential proposes how the ions follow a strain or a field, and directions in which it slides are pinned. That can leave one cell's modulus a fifth too high. The moduli are Voigt's averages, an upper bound. Neighbours are counted within 1.32 times the cation's usual distance to its three nearest anions, and their means are over the cations. The mean bond length averages each kind of bond's median. The formation energy is from the elements' crystals and molecules, whose runs had their own cutoff and k-meshes, with no correction. The electrons' responses are plain r²SCAN's. The spectrum is of independent electrons on a finer mesh, with the empty bands raised by HSE06's shift. Tauc's line is fitted where α is 30,000 to 200,000 per cm, and no gap is given where it ends well below the cells' lowest transitions. The index is at 633 nm, from ε∞ in a finite field, with that spectrum's dispersion.", "check_against_measurements": {"summary": "Against measurements on dense films and bulk glasses of oxides and oxynitrides, this method's mean error, and its root-mean-square error in a change, were: density 1% low and 5% (45 cases); Young's modulus 18% low and 21% (29 cases); index 1% high and 3% (34 cases); dielectric constant κ 3% low and 37% (76 cases); Tauc gap 13% low and 23% (31 cases, and 1 with no value). Over amorphous materials of all sorts, they were 1% high and 2% for 50 bond lengths, and 1% high and 13% for 53 coordination numbers. No formation energy or thermal conductivity was compared.", "properties": {"density": {"bar": "met", "least_change_taken_as_resolved": "12%"}, "Young's modulus": {"bar": "missed, with an error in a change of 21% (23% among films), against a bar of 11% and 64% for predicting no change", "least_change_taken_as_resolved": "26%"}, "refractive index": {"bar": "missed, with an error in a change of 4.1% among films, against a bar of 3.5% and 19% for predicting no change", "least_change_taken_as_resolved": "7%"}, "dielectric constant κ": {"bar": "missed, with an error in a change of 37% (45% among films), against a bar of 15% and 90% for predicting no change", "least_change_taken_as_resolved": "45%"}, "Tauc gap": {"bar": "missed, with an error in a change of 23%, against a bar of 9% and 39% for predicting no change", "least_change_taken_as_resolved": "26%"}, "mean bond length": {"bar": "missed, with an error in a change of 2.7% among films, against a bar of 2% and 22% for predicting no change", "least_change_taken_as_resolved": "4%"}, "mean coordination number": {"bar": "missed, with an error in a change of 13% (15% among films), against a bar of 10% and 69% for predicting no change", "least_change_taken_as_resolved": "17%"}}}, "atoms_in_the_cell": {"La": 6, "N": 36, "O": 23, "Si": 34}, "density_g_per_cm3": 3.536, "youngs_modulus_gpa": 135.178, "mean_coordination": 4.35, "mean_bond_length_angstrom": 1.902, "formation_energy_ev_per_atom": -1.841, "static_dielectric_constant": 10.205, "refractive_index": 1.926, "tauc_gap_ev": 4.487, "bulk_modulus_gpa": 98.092, "shear_modulus_gpa": 53.206, "electronic_dielectric_constant": 3.617, "hse06_gap_between_levels_at_gamma_ev": 3.64, "failures": [], "structure_from_the_learned_potential": {"cubic_cell_side_angstrom": 10.76, "positions_angstrom": {"La": [[4.797, 2.775, 5.683], [8.731, 0.04, 5.546], [8.707, 5.344, 3.791], [2.236, 10.589, 4.326], [2.015, 7.171, 5.264], [9.33, 7.581, 0.417]], "N": [[1.713, 3.853, 9.576], [8.041, 5.241, 10.173], [4.395, 3.21, 8.504], [4.52, 9.509, 0.507], [8.132, 2.428, 0.436], [10.459, 3.535, 3.994], [0.493, 7.09, 7.348], [8.426, 6.885, 6.164], [8.487, 7.433, 8.805], [6.976, 9.117, 6.894], [6.991, 8.147, 1.522], [1.941, 9.24, 6.629], [10.737, 3.438, 1.116], [4.318, 7.812, 7.528], [2.284, 4.561, 4.637], [2.047, 2.546, 2.599], [3.63, 5.786, 9.676], [2.093, 0.048, 1.724], [0.759, 9.724, 9.057], [1.243, 1.417, 8.163], [7.201, 2.951, 8.383], [4.549, 4.001, 3.01], [4.503, 9.567, 5.735], [7.069, 4.456, 5.742], [9.209, 4.881, 7.618], [5.819, 1.101, 10.101], [6.188, 5.922, 7.951], [3.634, 10.355, 8.524], [8.681, 9.352, 3.564], [2.878, 0.892, 10.343], [0.817, 3.371, 6.729], [3.527, 3.13, 0.566], [5.869, 3.85, 0.082], [9.917, 3.054, 9.282], [9.717, 9.306, 7.046], [10.573, 0.803, 0.082]], "O": [[2.784, 1.63, 5.923], [4.448, 6.898, 1.227], [9.022, 9.517, 10.356], [10.691, 9.303, 1.829], [8.866, 2.407, 6.755], [10.611, 5.539, 10.155], [2.297, 8.036, 0.464], [7.646, 4.648, 2.02], [5.873, 7.297, 9.925], [5.823, 1.972, 1.893], [9.034, 0.586, 8.644], [4.303, 0.95, 4.035], [9.922, 7.021, 2.726], [7.466, 0.021, 1.555], [0.517, 8.644, 4.337], [10.677, 5.606, 5.416], [10.547, 1.148, 2.643], [3.079, 8.74, 2.965], [1.961, 5.508, 1.017], [6.344, 0.989, 5.533], [5.817, 6.977, 5.464], [0.331, 0.839, 5.516], [6.122, 9.801, 3.624]], "Si": [[7.321, 9.463, 2.558], [2.049, 0.181, 9.02], [3.516, 9.336, 7.199], [7.949, 3.792, 6.989], [1.279, 1.695, 6.475], [7.235, 6.458, 9.199], [5.603, 8.38, 6.355], [5.538, 8.058, 0.734], [0.368, 0.072, 1.538], [3.076, 6.587, 0.389], [4.963, 3.33, 1.502], [0.71, 4.15, 5.201], [10.101, 8.556, 3.255], [2.645, 1.696, 1.074], [9.42, 4.81, 9.275], [8.669, 2.083, 8.381], [9.921, 6.237, 6.79], [0.821, 3.03, 8.415], [7.459, 4.087, 0.555], [0.321, 2.719, 2.708], [0.939, 4.552, 0.177], [2.999, 9.238, 1.444], [5.37, 10.717, 4.71], [5.762, 2.764, 9.378], [8.375, 8.309, 7.322], [4.761, 6.643, 8.668], [4.398, 0.056, 10.049], [3.448, 3.938, 9.689], [6.821, 1.264, 0.805], [6.867, 6.059, 6.321], [10.042, 10.432, 9.597], [0.511, 8.805, 7.521], [9.813, 2.322, 0.179], [2.947, 3.841, 3.3]]}}, "structure_relaxed_by_dft": {"cubic_cell_side_angstrom": 10.77, "positions_angstrom": {"La": [[4.798, 2.765, 5.696], [8.737, 0.037, 5.544], [8.716, 5.335, 3.809], [2.226, 10.617, 4.323], [2.002, 7.167, 5.264], [9.311, 7.559, 0.425]], "N": [[1.716, 3.853, 9.586], [8.05, 5.241, 10.173], [4.409, 3.232, 8.503], [4.516, 9.523, 0.504], [8.142, 2.43, 0.448], [10.469, 3.535, 4.0], [0.494, 7.113, 7.351], [8.441, 6.894, 6.181], [8.479, 7.438, 8.819], [6.993, 9.139, 6.889], [6.986, 8.148, 1.532], [1.941, 9.254, 6.618], [10.767, 3.429, 1.121], [4.326, 7.831, 7.53], [2.288, 4.571, 4.652], [2.063, 2.545, 2.617], [3.628, 5.799, 9.677], [2.093, 0.041, 1.715], [0.769, 9.736, 9.062], [1.251, 1.42, 8.185], [7.219, 2.952, 8.396], [4.554, 4.017, 3.013], [4.515, 9.591, 5.741], [7.083, 4.463, 5.758], [9.237, 4.88, 7.62], [5.824, 1.112, 10.106], [6.185, 5.939, 7.96], [3.633, 10.364, 8.53], [8.691, 9.368, 3.557], [2.895, 0.904, 10.354], [0.815, 3.368, 6.736], [3.525, 3.143, 0.562], [5.88, 3.85, 0.085], [9.928, 3.05, 9.296], [9.722, 9.326, 7.069], [10.584, 0.794, 0.084]], "O": [[2.785, 1.628, 5.941], [4.437, 6.912, 1.225], [9.049, 9.497, 10.369], [10.705, 9.3, 1.824], [8.874, 2.39, 6.763], [10.623, 5.536, 10.166], [2.287, 8.05, 0.462], [7.69, 4.671, 2.008], [5.873, 7.31, 9.94], [5.814, 1.976, 1.889], [9.031, 0.58, 8.681], [4.3, 0.95, 4.034], [9.918, 7.021, 2.737], [7.461, 0.02, 1.553], [0.508, 8.656, 4.341], [10.699, 5.611, 5.422], [10.572, 1.142, 2.65], [3.061, 8.743, 2.969], [1.964, 5.517, 1.015], [6.356, 0.997, 5.52], [5.837, 6.995, 5.476], [0.328, 0.836, 5.533], [6.132, 9.81, 3.626]], "Si": [[7.329, 9.47, 2.557], [2.054, 0.181, 9.042], [3.513, 9.349, 7.194], [7.97, 3.793, 6.997], [1.277, 1.692, 6.499], [7.23, 6.461, 9.212], [5.613, 8.402, 6.36], [5.534, 8.071, 0.741], [0.37, 0.063, 1.538], [3.067, 6.601, 0.376], [4.964, 3.347, 1.502], [0.712, 4.148, 5.209], [10.11, 8.567, 3.249], [2.655, 1.702, 1.08], [9.432, 4.815, 9.277], [8.682, 2.074, 8.394], [9.94, 6.246, 6.793], [0.821, 3.034, 8.426], [7.473, 4.088, 0.552], [0.336, 2.715, 2.72], [0.944, 4.549, 0.18], [2.995, 9.251, 1.444], [5.373, 10.727, 4.704], [5.772, 2.774, 9.384], [8.383, 8.327, 7.34], [4.759, 6.659, 8.672], [4.408, 0.061, 10.047], [3.451, 3.944, 9.694], [6.822, 1.268, 0.804], [6.883, 6.069, 6.334], [10.057, 10.428, 9.611], [0.515, 8.827, 7.526], [9.825, 2.315, 0.188], [2.955, 3.857, 3.309]]}}, "run_times": ["melt and quench on the learned potential PET-MAD-S 1.6 (with VASP's single points, to correct its pressure), 6 runs (99 to 104 atoms): 4,531 to 8,458 s each on 4 vCPUs (AMD EPYC, Intel Xeon).", "r²SCAN+rVV10 relaxation in VASP, 6 runs (99 to 104 atoms): 213 to 1,697 s each on 16 vCPUs (AMD EPYC).", "r²SCAN response to a field in VASP, 4 runs (99 to 104 atoms): 827 to 1,804 s each on 16 vCPUs (AMD EPYC).", "r²SCAN+rVV10 force constants in VASP, 4 runs (99 to 104 atoms): 442 to 691 s each on 16 vCPUs (AMD EPYC, Intel Xeon).", "r²SCAN+rVV10 elastic constants in VASP, 6 runs (99 to 104 atoms): 800 to 1,397 s each on 16 vCPUs (AMD EPYC, Intel Xeon).", "HSE06 levels in VASP, 4 runs (99 to 104 atoms): 191 to 208 s each on 16 vCPUs (AMD EPYC, Intel Xeon).", "r²SCAN optical spectrum in VASP, 4 runs (99 to 104 atoms): 741 to 938 s each on 16 vCPUs (AMD EPYC)."]}